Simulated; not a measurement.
{"formula": "La2Zn2O5", "space_group": "Pnma", "property": "point defect", "of": {"defect": "interstitial La"}, "method": {"name": "DD-RSH-CAM supercell at one k-point, with the atoms held where r²SCAN left them after a search in PBEsol, and corrected for its size", "program": "VASP 6.6.1, with our DFT code for the band gap and the permittivities, and pydefect 0.10.1 for the correction"}, "notes": ["Charges from +3 to +1 were calculated, in a supercell of 144 atoms whose images lie 11.4 Å apart. There, at one mean-value k-point, away from Γ, VASP relaxed seven defect structures with PBEsol, and then, with r²SCAN, the best at each charge that the defect held. A relaxation stops, often at its first step in the second functional, once it is predicted to gain under 4 meV more in the first or 8 meV in the second, and that gain is counted. One that runs out of steps may have up to 50 meV left. The size correction (after Kumagai and Oba) uses a static permittivity of 23 to 27 by axis.", "Where La has a partly filled d or f shell, its levels are less sure, since its structures and spins come from semilocal functionals, and a hybrid too can misplace such a shell.", "Each charge's spin was chosen at a k-point that splits degenerate levels, and in PBEsol unless another came close there, so a higher one may be the true one. Only its likeliest places were calculated, so a lower one may have been missed. Only the nearest neighbours are listed, so longer bonds may be left out.", "In our tests on nine oxides of Zn, Cd or main-group metals, DD-RSH-CAM's gap was always wider than the measured one, by 0.7 eV on average. So this gap may be too wide, and levels may lie nearer one edge or both than is given.", "The remaining notes are on the crystal's structure and ground state.", "The gap of an oxide of Zn, Cd, In or tetravalent Sn in r²SCAN is often half the real one."], "caution": "Some of these results are doubtful; see the notes after them.", "structure": {"cell": {"a": 5.545, "b": 15.868, "c": 5.682}, "sites": [["La", "8d", 0.0288, 0.1133, 0.4882], ["Zn", "4a", 0, 0, 0], ["Zn", "4c", 0.0439, 0.25, 0.9487], ["O", "4c", 0.399, 0.25, 0.8775], ["O", "8d", 0.0353, 0.6415, 0.9189], ["O", "8d", 0.2143, 0.5174, 0.2878]], "relaxed_in": "r²SCAN", "starting_structure": "a calculated one from the Alexandria database"}, "values": {"host_band_gap_eV": 4.72, "stable_charges": null, "transition_levels": [{"charges": "+3/+2", "above_valence_band_eV": 4.14, "below_conduction_band_eV": 0.58}, {"charges": "+2/+1", "above_valence_band_eV": null, "below_conduction_band_eV": null}, {"charges": "+1/0", "above_valence_band_eV": null, "below_conduction_band_eV": null}]}, "ground_state": {"method": "r²SCAN", "program": "our DFT code", "energy_above_hull_meV_per_atom": 52, "magnetic_order": "none"}, "notes_on_the_results": {"notes": ["VASP then ran DD-RSH-CAM on two of the defect's structures and on the perfect cell, with the atoms held. Those are the states that were stable in r²SCAN or might become so, with any other spin that lay lowest in PBEsol but that neither of the two could hold, and the hybrid hasn't tested any other charge. The valence-band top is the perfect cell's highest level, moved by r²SCAN's step from its k-point to the true top, and the gap of 4.7 eV is DD-RSH-CAM's by our DFT code. DD-RSH-CAM's share of exact exchange falls from 100% at short range to 23% at long range, which is the inverse of the crystal's electronic permittivity, and is half way between at 0.3 Å.", "As the Fermi level rises through the gap, the defect's charge seems to go from +3 to +2, then +1, then 0. (+3/+2) lies 4.14 eV above the valence-band top and 0.58 eV below the conduction-band bottom. (+2/+1) isn't settled: at a charge of +1, a further electron may well be held like the one before it, but this method can't show by how much. (+1/0) isn't settled: at a charge of +1, a further electron may well be held like the one before it, but this method can't show by how much. It isn't known whether the defect can turn negative.", "Counting from the valence-band top, the study from r²SCAN's energies, in HSE06's gap of 3.4 eV, has (+3/+2) at 2.77 eV; (+2/+1) not settled; (+1/0) not settled. That puts (+3/+2) 0.62 eV below HSE06's conduction-band bottom. That study's energy at a charge of +2 isn't plain r²SCAN's, whose self-interaction tends to spread a carrier. The trapped electron's energy is taken from its orbital, as calculated in the same structure without that carrier. Not all of that study's levels are settled.", "At a charge of +3, it has 6 O at 2.30 to 2.52 Å, and one Zn atom has moved 1.2 Å away from it. At a charge of +2, with one unpaired electron and 36% of the atoms' spin on one Zn, it has 6 O at 2.26 to 2.55 Å, and one Zn atom has moved 1.4 Å away from it.", "With self-interaction taken out, the study in r²SCAN traps an electron 0.62 eV from the conduction-band bottom, at a charge of +2. Methods can differ by half an eV or more on such a carrier, even on one structure."], "on_the_method": {"known_error": "This sort of defect wasn't checked systematically, but donors' levels deeper than 0.1 eV were 0.4 eV from measured ones on average, and anion vacancies' 0.2 eV."}}, "run_times": {"this_property": ["Our DFT code, r²SCAN DFPT permittivity and Born charges with their ground state (36 atoms, 32 k-points, further k-points of its own for the field's response): 6 s on one H100 GPU.", "Our DFT code, RPA@r²SCAN dielectric matrix at one q-point with its ground state (36 atoms, 2 k-points, 2,086 empty bands, 150 eV screening cutoff): 1.8 min on 16 vCPUs (AMD EPYC).", "Our DFT code, DD-RSH-CAM single point (36 atoms, 18 k-points): 5.6 min on 16 vCPUs (AMD EPYC).", "Our DFT code, r²SCAN single point (36 atoms, 18 k-points): 64 s on 4 vCPUs (AMD EPYC 7R43).", "Our DFT code, HSE06 single point (36 atoms, 18 k-points): 6.5 min on 16 vCPUs (AMD EPYC).", "Our DFT code, r²SCAN single point with band energies (36 atoms, 36 k-points, bands at 4 k-points): 33 s on 4 vCPUs (Intel Xeon 6975P-C).", "Our DFT code, r²SCAN DFPT Γ-point phonons, permittivity and Born charges with their ground state (36 atoms, 32 k-points, further k-points of its own for the field's response): 10 s on one H100 GPU.", "pydefect, finite-size charge corrections, 19 runs: 2 to 12 s each on 4 vCPUs, summing to 85 s.", "Its runs, timed or not, include those on the perfect crystal, and the semilocal search for the defect's structures."]}}